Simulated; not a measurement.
{"formula": "SbF3", "space_group": "Ama2", "property": "relaxed structure and ground state", "method": {"name": "RPBE", "program": "dft", "in_general": "The crystal is relaxed with density functional theory in a plane-wave PAW code, using RPBE, a GGA functional, with spin. DFT starts from a learned potential's guess (PET-MAD or PET-OMat) where that lies near the starting structure, and from the starting structure too where the guess goes far. A few collinear magnetic orders are tried wherever a moment survives, and the relaxation keeps the starting symmetry unless such an order lowers it. All this is at 0 K, for perfectly ordered crystals, without zero-point energy, spin–orbit coupling, a Hubbard U or long-range dispersion forces."}, "caution": "Some of these results are doubtful; see the notes after them.", "structure": {"cell": {"a": 7.391, "b": 8.726, "c": 5.651}, "sites": [["Sb", "4b", 0.25, 0.2364, 0], ["F", "4b", 0.25, 0.4365, 0.1534], ["F", "8c", 0.0624, 0.3025, 0.7719]], "relaxed_in": "RPBE", "starting_structure": "a measured one from the Crystallography Open Database", "before_relaxation": {"space_group": "Ama2", "cell": {"a": 7.26, "b": 7.46, "c": 4.95}, "sites": [["Sb", "4b", 0.25, 0.2138, 0], ["F", "4b", 0.25, 0.4474, 0.153], ["F", "8c", 0.0685, 0.294, 0.7398]]}}, "values": {"volume_Å3_per_atom": 22.78, "density_g_per_cm3": 3.26, "formation_energy_eV_per_atom": -2.274, "band_gap_eV": 4.79, "least_direct_gap_eV": 5.01, "magnetic_order": "none"}, "measured": ["Measured at an unlisted temperature: a = 7.260 Å, b = 7.460 Å and c = 4.950 Å (Journal of the Chemical Society A: Inorganic, Physical, Theoretical, page 2751, 1970; COD 1527327). The relaxed volume is 35.9% larger. In the measured cell, the relaxed fractional coordinates put every atom within 0.19 Å of its measured place. One Sb atom's 3 nearest F in the measured crystal lie at a mean of 1.92 Å, and in the relaxed one the same atoms lie at a mean of 1.97 Å. Either the calculation or the measurement may be at fault, since published coordinates are often much less sure than the cell."], "notes_on_the_results": {"notes": ["Relaxed SbF₃: space group Ama2, 8 atoms in the primitive cell, 22.78 Å³ per atom, 3.26 g/cm³", "Neighbours: Sb has 5 F (1 at 1.95, 2 at 1.98 and 2 at 2.79 Å) [SbF₃ trigonal pyramid; 1 more F at 3.27 Å]. F1 has 1 Sb at 1.95 Å. F2 has 2 Sb at 1.98 and 2.79 Å (154° apart).", "The strongest bonds, judged by their lengths, form separate SbF₃ groups, and the shortest contact between those is Sb–F at 2.79 Å.", "Formation energy: −2.274 eV per atom, from rhombohedral Sb (space group R-3m) and F₂ molecules.", "Magnetism: no moments survive from a start with parallel spins.", "Band gap (RPBE): 4.79 eV, indirect, from the zone-boundary point k = (0, 1, 0) to Γ. The least direct gap is 5.01 eV, at the zone-boundary point k = (0, 1, 0). Here k is in the reciprocal axes of the conventional cell."], "on_the_method": {"caveats": ["Its layers, chains or molecules are all but unbound in this functional, so its volume probably depends on where the relaxation stopped."]}}, "run_times": {"this_calculation": ["RPBE single point (8 atoms, 96 k-points, spin-polarised): 10 s on 4 vCPUs (AMD EPYC).", "RPBE relaxation, 3 runs (8 atoms): from 7 s (48 k-points, 2 steps) to 23 s (96 k-points, 12 steps) on 4 vCPUs (AMD EPYC), summing to 44 s.", "RPBE single point with band energies, 2 runs (8 atoms, 48 k-points): 7 s (bands at 8 k-points) and 14 s (bands at 78 k-points) on 4 vCPUs (AMD EPYC).", "Together these used 5.0 vCPU-minutes."]}}